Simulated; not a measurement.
{"formula": "Sc5Sb3N", "space_group": "P6_3/mcm", "property": "orbital make-up of the electronic states", "method": {"name": "r²SCAN, with Löwdin's projections of the states", "program": "our DFT code", "known_error": "In our tests on 61 crystals, our DFT code and VASP agreed within 0.05 eV on a centre and 1 point on a share nine times in ten, but another choice of orbitals often changes a share by 10 to 60% of itself, and typically moves a centre by 0.1 eV, or by 0.3 for an early metal's d and 0.7 for a metal's p."}, "notes": ["Our DFT code projects the states on free atoms' orbitals, made orthogonal by Löwdin's method, and our own script averages over energy, so counts and shares are approximate.", "A shell's centre is the mean energy of the middle 80% of its filled states, over all its element's atoms, and its marks are the means around their 10% and 90% points. Its count includes its share of the bonds, so a formally empty shell has one too.", "What a shell has below the lowest energy that is counted, as in the 2s bands of N, O and F, is left out, so its count can be short.", "Energies are from the Fermi level, and states are counted down to −12 eV, or −17 for Sb 5s. A shell may have gaps between its marks, so its centre is a mean and needn't be a level. Weight in a distant band can pull a mark far out, and the centre too.", "Densities of states are of both spins, and are converged to about 5%, except beside narrow peaks and in dips. Those at the Fermi level are averaged over about 0.1 eV, so beside a steep edge they take in its tail.", "The rest of the states lies in shells that aren't named, such as most elements' outer s, or in no orbital, as between the atoms. Most metals' empty p shells aren't projected on, so their neighbours' counts and shares take in part of that weight.", "The d shell of Sc is wide enough to take in part of the neighbours' states, so its weight in the filled states and at the Fermi level can be too high.", "These states are calculated without spin–orbit coupling, which would split Sb 5p."], "caution": "The crystal's structure or ground state is in some doubt; see the notes after the results.", "structure": {"cell": {"a": 8.375, "c": 5.917}, "sites": [["Sc", "4d", "1/3", "2/3", 0], ["Sc", "6g", 0.2098, 0, 0.25], ["Sb", "6g", 0.5995, 0, 0.25], ["N", "2b", 0, 0, 0]], "relaxed_in": "r²SCAN", "starting_structure": "a calculated one from the Alexandria database"}, "values": {"filled_shells": {"Sc 3d": {"electrons_per_atom": 1.9, "centre_eV": -2.45, "lower_mark_eV": -6.2, "upper_mark_eV": -0.2}, "Sb 5s": {"electrons_per_atom": 1.6, "centre_eV": -10.33, "lower_mark_eV": -11.3, "upper_mark_eV": -7.9}, "Sb 5p": {"electrons_per_atom": 3.9, "centre_eV": -3.59, "lower_mark_eV": -5.4, "upper_mark_eV": -1.8}, "N 2p": {"electrons_per_atom": 4.2, "centre_eV": -4.14, "lower_mark_eV": -5.4, "upper_mark_eV": -2.7}}, "states_at_the_fermi_level_per_eV_per_atom": 0.65, "mean_states_per_eV_per_atom_in_ranges_from_the_fermi_level": {"−1.5 to 0 eV": 0.34, "−0.3 to 0 eV": 0.57, "0 to 0.3 eV": 0.67, "0 to 1.5 eV": 0.7}, "shares_at_the_fermi_level_percent": {"Sc 3d": 86, "Sb 5p": 4, "N 2p": 1, "the rest": 9}, "states_at_the_fermi_level_per_eV_per_atom_of_its_element": {"Sc 3d": 1.01, "Sb 5s": 0.006, "Sb 5p": 0.072, "N 2p": 0.075}}, "ground_state": {"method": "r²SCAN", "program": "our DFT code", "energy_above_hull_meV_per_atom": 65, "magnetic_order": "ferromagnetic", "kind_of_order_is_decided_in_this_method": false}, "notes_on_the_results": {"notes": ["Within 1.5 eV of the Fermi level the density of states, per eV and atom and averaged over about 0.1 eV, is highest (0.88) at +0.70 eV. Within 1.5 eV of the Fermi level it is lowest (0.11) at −0.95 eV.", "The remaining notes are on the crystal's structure and ground state.", "The magnetic order is undecided, since the lowest states are too close to rank with confidence. DFT often gives a metal weak moments that the real one lacks, so this one's may not be real."]}, "run_times": {"this_property": ["Our DFT code, r²SCAN single point with density of states, 2 runs (18 atoms, 891-point k-mesh for the density of states, spin-polarised): 67 s (150 k-points) and 78 s (576 k-points) on 16 vCPUs (AMD EPYC)."]}}